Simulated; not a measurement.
{"series": "Hf0.5Zr0.5O2 with 2 X on cation sites and 1 anion vacancy, in a cell of 32 formula units, as a (001) film at +3% strain", "what_changes": "the element X", "about": "These values are gathered from the members' own records, and the series may have further members that aren't given here. A pair of members is compared in the methods that have both. The methods disagree on it if two put it in opposite orders, each by more than any stated margin, and it's otherwise too close to tell if one is within that margin. Signs are counted likewise. A percentage is null where the mean size is within the margin. Agreement between methods doesn't show that they're right.", "quantities": [{"quantity": "the monoclinic (P2₁/c) phase's energy over that of the polar phase in the film's named orientation, in meV per formula unit", "methods_and_checks": ["DFT, from structures that the learned potential PET-MAD proposed. Each semilocal functional has its own relaxations, and any other method is a single point on those of r²SCAN+rVV10. A film is a bulk cell, strained from its own composition's stress-free polar phase. This phase takes its lowest orientation on that plane in r²SCAN+rVV10, while the polar one that it's set against isn't turned. The other methods mostly keep that orientation, which needn't be their lowest. The nearest checks against measurements follow, for r²SCAN+rVV10. The tetragonal phase's energy over the monoclinic's at 0 K, against the heats of that change in hot HfO2 and ZrO2: 28% too high on 2 values (mark 30%); the change is 98% off. This missed our marks. Whether the dopants with which one lab found a high remanent polarisation (Y, La, Sr, Ba, Nd, Sm and Er) favour polar over monoclinic HfO2, at 6.25%, more than those with a low one (Al, Ga, In, Mg, Co and Ni): 42 of 42 pairs go the right way. This met our marks. The order within either group wasn't tested. Which way HfO2's phases move with more Y, Sr, Ba, Mg or Ce, against experiment: 5 of 6 go the right way. This met our marks. The wrong one is Mg's."], "members": [{"member": "Al", "note": "No value, as the polar phase distorted past our own limits for counting it as that phase, or changed its variant."}, {"member": "Y", "note": "The polar phase isn't kept in r²SCAN.", "r²SCAN+rVV10": -93.0, "PBEsol": -109.0, "LDA": -100.4, "HSE06": -117.8}, {"member": "La", "note": "The polar phase isn't kept in r²SCAN.", "r²SCAN+rVV10": -67.9, "PBEsol": -84.5, "LDA": -76.8, "HSE06": -90.1}, {"member": "Gd", "note": "The polar phase isn't kept in r²SCAN.", "r²SCAN+rVV10": -89.0, "PBEsol": -105.7, "LDA": -97.3, "HSE06": -113.3}, {"member": "Ga", "note": "No value, as the polar phase distorted past our own limits for counting it as that phase, or changed its variant."}, {"member": "Sc", "r²SCAN+rVV10": -104.3, "r²SCAN": -117.0, "PBEsol": -118.2, "LDA": -111.2, "HSE06": -125.9}], "agreement": {"margin": 2.0, "all methods": {"on_each_member's_sign": {"agree": 4, "disagree": 0}, "on_each_pair's_order": {"agree": 6, "disagree": 0}}, "PBEsol against r²SCAN+rVV10": {"on_each_member's_sign": {"agree": 4, "disagree": 0}, "on_each_pair's_order": {"agree": 6, "disagree": 0}, "mean_difference": -15.8, "mean_absolute_difference_as_percent_of_the_mean_size": 17.8, "mean_absolute_difference_in_changes_between_members_as_percent_of_their_mean_size": 8.0}, "LDA against r²SCAN+rVV10": {"on_each_member's_sign": {"agree": 4, "disagree": 0}, "on_each_pair's_order": {"agree": 6, "disagree": 0}, "mean_difference": -7.88, "mean_absolute_difference_as_percent_of_the_mean_size": 8.9, "mean_absolute_difference_in_changes_between_members_as_percent_of_their_mean_size": 6.1}, "HSE06 against r²SCAN+rVV10": {"on_each_member's_sign": {"agree": 4, "disagree": 0}, "on_each_pair's_order": {"agree": 6, "disagree": 0}, "mean_difference": -23.2, "mean_absolute_difference_as_percent_of_the_mean_size": 26.2, "mean_absolute_difference_in_changes_between_members_as_percent_of_their_mean_size": 10.3}}}, {"quantity": "the tetragonal (P4₂/nmc) phase's energy over that of the polar phase in the film's named orientation, in meV per formula unit", "methods_and_checks": ["DFT, from structures that the learned potential PET-MAD proposed. Each semilocal functional has its own relaxations, and any other method is a single point on those of r²SCAN+rVV10. A film is a bulk cell, strained from its own composition's stress-free polar phase. This phase takes its lowest orientation on that plane in r²SCAN+rVV10, while the polar one that it's set against isn't turned. The other methods mostly keep that orientation, which needn't be their lowest. The nearest checks against measurements follow, for r²SCAN+rVV10. The tetragonal phase's energy over the monoclinic's at 0 K, against the heats of that change in hot HfO2 and ZrO2: 28% too high on 2 values (mark 30%); the change is 98% off. This missed our marks. Whether the dopants with which one lab found a high remanent polarisation (Y, La, Sr, Ba, Nd, Sm and Er) favour polar over monoclinic HfO2, at 6.25%, more than those with a low one (Al, Ga, In, Mg, Co and Ni): 42 of 42 pairs go the right way. This met our marks. The order within either group wasn't tested. Which way HfO2's phases move with more Y, Sr, Ba, Mg or Ce, against experiment: 5 of 6 go the right way. This met our marks. The wrong one is Mg's."], "members": [{"member": "Al", "note": "No value, as the polar phase distorted past our own limits for counting it as that phase, or changed its variant."}, {"member": "Y", "note": "The polar phase isn't kept in r²SCAN. Its own record lists a doubt. The cell that is listed as tetragonal is so only on average. It has distorted with the cell's own period, and only 4% of the Hf and Zr that could have eight bonds keep them. An undistorted tetragonal phase would lie higher.", "r²SCAN+rVV10": 0.7, "PBEsol": -6.5, "LDA": 6.0, "HSE06": -17.0}, {"member": "La", "note": "No value, as the tetragonal phase distorted past our own limits for counting it as that phase."}, {"member": "Gd", "note": "The polar phase isn't kept in r²SCAN. Its own record lists a doubt. The cell that is listed as tetragonal is so only on average. It has distorted with the cell's own period, and only 15% of the Hf and Zr that could have eight bonds keep them. An undistorted tetragonal phase would lie higher.", "PBEsol": 52.2, "LDA": 50.3, "HSE06": 62.3}, {"member": "Ga", "note": "No value, as the polar phase distorted past our own limits for counting it as that phase, or changed its variant."}, {"member": "Sc", "note": "No value, as the tetragonal phase relaxed to a structure nearer to the polar phase."}]}, {"quantity": "the best-oriented polar phase's energy over that of the polar phase in the film's named orientation, in meV per formula unit", "methods_and_checks": ["DFT, from structures that the learned potential PET-MAD proposed. Each semilocal functional has its own relaxations, and any other method is a single point on those of r²SCAN+rVV10. A film is a bulk cell, strained from its own composition's stress-free polar phase. This phase takes its lowest orientation on that plane in r²SCAN+rVV10, while the polar one that it's set against isn't turned. The other methods mostly keep that orientation, which needn't be their lowest. The nearest checks against measurements follow, for r²SCAN+rVV10. The tetragonal phase's energy over the monoclinic's at 0 K, against the heats of that change in hot HfO2 and ZrO2: 28% too high on 2 values (mark 30%); the change is 98% off. This missed our marks. Whether the dopants with which one lab found a high remanent polarisation (Y, La, Sr, Ba, Nd, Sm and Er) favour polar over monoclinic HfO2, at 6.25%, more than those with a low one (Al, Ga, In, Mg, Co and Ni): 42 of 42 pairs go the right way. This met our marks. The order within either group wasn't tested. Which way HfO2's phases move with more Y, Sr, Ba, Mg or Ce, against experiment: 5 of 6 go the right way. This met our marks. The wrong one is Mg's."], "members": [{"member": "Al", "note": "No value, as the polar phase distorted past our own limits for counting it as that phase, or changed its variant."}, {"member": "Y", "note": "The polar phase isn't kept in r²SCAN.", "r²SCAN+rVV10": -25.0, "PBEsol": -23.2, "LDA": -23.3, "HSE06": -23.8}, {"member": "La", "note": "The polar phase isn't kept in r²SCAN.", "r²SCAN+rVV10": -25.0, "PBEsol": -23.0, "LDA": -23.8, "HSE06": -23.0}, {"member": "Gd", "note": "The polar phase isn't kept in r²SCAN.", "r²SCAN+rVV10": -24.7, "PBEsol": -22.9, "LDA": -23.1, "HSE06": -23.2}, {"member": "Ga", "note": "No value, as the polar phase distorted past our own limits for counting it as that phase, or changed its variant."}, {"member": "Sc", "r²SCAN+rVV10": -25.0, "r²SCAN": -24.6, "PBEsol": -22.7, "LDA": -22.8, "HSE06": -23.6}], "agreement": {"margin": 2.0, "all methods": {"on_each_member's_sign": {"agree": 4, "disagree": 0}, "on_each_pair's_order": {"agree": 0, "disagree": 0, "too_close_to_tell": 6}}, "PBEsol against r²SCAN+rVV10": {"on_each_member's_sign": {"agree": 4, "disagree": 0}, "on_each_pair's_order": {"agree": 0, "disagree": 0, "too_close_to_tell": 6}, "mean_difference": 1.98, "mean_absolute_difference_as_percent_of_the_mean_size": 7.9, "mean_absolute_difference_in_changes_between_members_as_percent_of_their_mean_size": null}, "LDA against r²SCAN+rVV10": {"on_each_member's_sign": {"agree": 4, "disagree": 0}, "on_each_pair's_order": {"agree": 0, "disagree": 0, "too_close_to_tell": 6}, "mean_difference": 1.67, "mean_absolute_difference_as_percent_of_the_mean_size": 6.7, "mean_absolute_difference_in_changes_between_members_as_percent_of_their_mean_size": null}, "HSE06 against r²SCAN+rVV10": {"on_each_member's_sign": {"agree": 4, "disagree": 0}, "on_each_pair's_order": {"agree": 0, "disagree": 0, "too_close_to_tell": 6}, "mean_difference": 1.52, "mean_absolute_difference_as_percent_of_the_mean_size": 6.1, "mean_absolute_difference_in_changes_between_members_as_percent_of_their_mean_size": null}}}, {"quantity": "the polar phase's gap, in eV", "methods_and_checks": ["DFT, from structures that the learned potential PET-MAD proposed. Each semilocal functional has its own relaxations, and any other method is a single point on those of r²SCAN+rVV10. A film is a bulk cell, strained from its own composition's stress-free polar phase. The gap counts a defect's level. The nearest checks against measurements follow. The HSE06 gap, against a film of Hf0.5Zr0.5O2: 6% too high on 1 value (mark 10%). This met our marks."], "members": [{"member": "Al", "note": "No value, as the polar phase distorted past our own limits for counting it as that phase, or changed its variant."}, {"member": "Y", "note": "The polar phase isn't kept in r²SCAN.", "r²SCAN+rVV10": 3.78, "PBEsol": 3.41, "LDA": 3.33, "HSE06": 4.89}, {"member": "La", "note": "The polar phase isn't kept in r²SCAN.", "r²SCAN+rVV10": 3.85, "PBEsol": 3.43, "LDA": 3.36, "HSE06": 4.92}, {"member": "Gd", "note": "The polar phase isn't kept in r²SCAN.", "r²SCAN+rVV10": 3.76, "PBEsol": 3.38, "LDA": 3.32, "HSE06": 4.87}, {"member": "Ga", "note": "No value, as the polar phase distorted past our own limits for counting it as that phase, or changed its variant."}, {"member": "Sc", "r²SCAN+rVV10": 3.86, "r²SCAN": 3.97, "PBEsol": 3.5, "LDA": 3.43, "HSE06": 5.01}], "agreement": {"margin": 0.03, "all methods": {"on_each_member's_sign": {"agree": 4, "disagree": 0}, "on_each_pair's_order": {"agree": 3, "disagree": 0, "too_close_to_tell": 3}}, "PBEsol against r²SCAN+rVV10": {"on_each_member's_sign": {"agree": 4, "disagree": 0}, "on_each_pair's_order": {"agree": 3, "disagree": 0, "too_close_to_tell": 3}, "mean_difference": -0.382, "mean_absolute_difference_as_percent_of_the_mean_size": 10.0, "mean_absolute_difference_in_changes_between_members_as_percent_of_their_mean_size": 51.4}, "LDA against r²SCAN+rVV10": {"on_each_member's_sign": {"agree": 4, "disagree": 0}, "on_each_pair's_order": {"agree": 3, "disagree": 0, "too_close_to_tell": 3}, "mean_difference": -0.452, "mean_absolute_difference_as_percent_of_the_mean_size": 11.9, "mean_absolute_difference_in_changes_between_members_as_percent_of_their_mean_size": 51.4}, "HSE06 against r²SCAN+rVV10": {"on_each_member's_sign": {"agree": 4, "disagree": 0}, "on_each_pair's_order": {"agree": 3, "disagree": 0, "too_close_to_tell": 3}, "mean_difference": 1.11, "mean_absolute_difference_as_percent_of_the_mean_size": 29.1, "mean_absolute_difference_in_changes_between_members_as_percent_of_their_mean_size": 64.9}}}, {"quantity": "the barrier to uniform reversal across the cation planes, in meV per formula unit", "methods_and_checks": ["DFT, from structures that the learned potential PET-MAD proposed. Each semilocal functional has its own relaxations, and any other method is a single point on those of r²SCAN+rVV10. A film is a bulk cell, strained from its own composition's stress-free polar phase. A barrier is its top over the starting state, so it leaves out the larger climb from any lower structure on the way. Barriers have no measured values. The nearest checks against measurements follow, for r²SCAN+rVV10. The steepest slope of a uniform reversal's energy against its polarisation, on the route where it's least, against the coercive fields along c of (111) HfO2 films with Ce, Y or Zr: 7.7 times as large on 5 values (mark 50%). This missed our marks. Films switch by nuclei and moving walls."], "members": [{"member": "Al", "note": "No value, as the polar phase distorted past our own limits for counting it as that phase, or changed its variant."}, {"member": "Y", "note": "The polar phase isn't kept in r²SCAN.", "r²SCAN+rVV10": 156.9, "PBEsol": 157.3, "LDA": 140.7, "HSE06": 198.2}, {"member": "La", "note": "The polar phase isn't kept in r²SCAN.", "r²SCAN+rVV10": 153.3, "PBEsol": 152.8, "LDA": 136.0, "HSE06": 194.0}, {"member": "Gd", "note": "The polar phase isn't kept in r²SCAN.", "r²SCAN+rVV10": 154.7, "PBEsol": 155.3, "LDA": 138.6, "HSE06": 196.2}, {"member": "Ga", "note": "No value, as the polar phase distorted past our own limits for counting it as that phase, or changed its variant."}, {"member": "Sc", "r²SCAN+rVV10": 157.7, "r²SCAN": 178.4, "PBEsol": 156.6, "LDA": 141.0, "HSE06": 196.9}], "agreement": {"margin": 2.0, "all methods": {"on_each_member's_sign": {"agree": 4, "disagree": 0}, "on_each_pair's_order": {"agree": 2, "disagree": 0, "too_close_to_tell": 4}}, "PBEsol against r²SCAN+rVV10": {"on_each_member's_sign": {"agree": 4, "disagree": 0}, "on_each_pair's_order": {"agree": 2, "disagree": 0, "too_close_to_tell": 4}, "mean_difference": -0.15, "mean_absolute_difference_as_percent_of_the_mean_size": 0.4, "mean_absolute_difference_in_changes_between_members_as_percent_of_their_mean_size": 39.0}, "LDA against r²SCAN+rVV10": {"on_each_member's_sign": {"agree": 4, "disagree": 0}, "on_each_pair's_order": {"agree": 4, "disagree": 0, "too_close_to_tell": 2}, "mean_difference": -16.6, "mean_absolute_difference_as_percent_of_the_mean_size": 10.6, "mean_absolute_difference_in_changes_between_members_as_percent_of_their_mean_size": 26.6}, "HSE06 against r²SCAN+rVV10": {"on_each_member's_sign": {"agree": 4, "disagree": 0}, "on_each_pair's_order": {"agree": 2, "disagree": 0, "too_close_to_tell": 4}, "mean_difference": 40.7, "mean_absolute_difference_as_percent_of_the_mean_size": 26.1, "mean_absolute_difference_in_changes_between_members_as_percent_of_their_mean_size": 48.7}}}, {"quantity": "the barrier on the lowest free path found, in meV per formula unit", "methods_and_checks": ["DFT, from structures that the learned potential PET-MAD proposed. Each semilocal functional has its own relaxations, and any other method is a single point on those of r²SCAN+rVV10. A film is a bulk cell, strained from its own composition's stress-free polar phase. A barrier is its top over the starting state, so it leaves out the larger climb from any lower structure on the way. On a free path the rows of atoms needn't reverse in step, so its barrier depends on the cell's size. The main method is r²SCAN+rVV10. The other methods have only the saddle that is highest in the main one. Barriers have no measured values. The nearest checks against measurements follow, for r²SCAN+rVV10. The steepest slope of a uniform reversal's energy against its polarisation, on the route where it's least, against the coercive fields along c of (111) HfO2 films with Ce, Y or Zr: 7.7 times as large on 5 values (mark 50%). This missed our marks. Films switch by nuclei and moving walls."], "members": [{"member": "Al", "note": "No value, as the polar phase distorted past our own limits for counting it as that phase, or changed its variant."}, {"member": "Y", "note": "The polar phase isn't kept in r²SCAN. Its rows are in step at its top. Not every route had a reversed state to search towards. Its own record lists a doubt. In PET-MAD the free path passes through a structure 95 meV per formula unit below both polar states. The barrier that is given counts from the start, and the climb out of that structure is larger. The structure found as the free path's top lies no higher than an end of its path in HSE06 (11.3 meV per formula unit), so it's no top there, and isn't given as a barrier.", "r²SCAN+rVV10": 16.3, "PBEsol": 14.6, "LDA": 19.6}, {"member": "La", "note": "The polar phase isn't kept in r²SCAN. Not every route had a reversed state to search towards.", "r²SCAN+rVV10": 40.7, "PBEsol": 36.6, "LDA": 34.2, "HSE06": 47.1}, {"member": "Gd", "note": "The polar phase isn't kept in r²SCAN. Its rows are in step at its top. Not every route had a reversed state to search towards. Its own record lists a doubt. In PET-MAD the free path passes through a structure 97 meV per formula unit below both polar states. The barrier that is given counts from the start, and the climb out of that structure is larger. The structure found as the free path's top lies no higher than an end of its path in HSE06 (16.1 meV per formula unit), so it's no top there, and isn't given as a barrier.", "r²SCAN+rVV10": 20.2, "PBEsol": 18.1, "LDA": 22.8}, {"member": "Ga", "note": "No value, as the polar phase distorted past our own limits for counting it as that phase, or changed its variant."}, {"member": "Sc", "note": "Its rows are in step at its top. Its own record lists a doubt. In PET-MAD the free path passes through a structure 106 meV per formula unit below both polar states. The barrier that is given counts from the start, and the climb out of that structure is larger. The structure found as the free path's top lies no higher than an end of its path in HSE06 (-0.4 meV per formula unit), so it's no top there, and isn't given as a barrier.", "r²SCAN+rVV10": 5.3, "r²SCAN": 1.6, "PBEsol": 4.6, "LDA": 10.1}], "agreement": {"margin": 2.0, "all methods": {"on_each_member's_sign": {"agree": 3, "disagree": 0, "too_close_to_tell": 1}, "on_each_pair's_order": {"agree": 6, "disagree": 0}}, "PBEsol against r²SCAN+rVV10": {"on_each_member's_sign": {"agree": 4, "disagree": 0}, "on_each_pair's_order": {"agree": 6, "disagree": 0}, "mean_difference": -2.15, "mean_absolute_difference_as_percent_of_the_mean_size": 10.4, "mean_absolute_difference_in_changes_between_members_as_percent_of_their_mean_size": 9.6}, "LDA against r²SCAN+rVV10": {"on_each_member's_sign": {"agree": 4, "disagree": 0}, "on_each_pair's_order": {"agree": 6, "disagree": 0}, "mean_difference": 1.05, "mean_absolute_difference_as_percent_of_the_mean_size": 20.8, "mean_absolute_difference_in_changes_between_members_as_percent_of_their_mean_size": 31.4}}}, {"quantity": "the polarisation that reverses by the tetragonal structure, in μC/cm²", "methods_and_checks": ["DFT, from structures that the learned potential PET-MAD proposed. Each semilocal functional has its own relaxations, and any other method is a single point on those of r²SCAN+rVV10. A film is a bulk cell, strained from its own composition's stress-free polar phase. The nearest checks against measurements follow, for r²SCAN+rVV10. The polarisation by the tetragonal route, against spontaneous ones inferred from Y-doped HfO2 films: 12% off on 3 values (mark 20%). This met our marks. That polarisation, against √3 times the remanent one of (111) HfO2 films with Ce, Y or Zr: 2.1 times as large on 5 values (mark 20%); the changes are 46% off; 2 of 2 go the right way. This missed our marks. A remanent value counts only the part of a film that is polar and switches."], "members": [{"member": "Al", "note": "No value, as the polar phase distorted past our own limits for counting it as that phase, or changed its variant."}, {"member": "Y", "note": "The polar phase isn't kept in r²SCAN.", "r²SCAN+rVV10": 37.0, "PBEsol": 37.9, "LDA": 42.5}, {"member": "La", "note": "No value, as the reversed state relaxed to a structure nearer to the monoclinic phase."}, {"member": "Gd", "note": "The polar phase isn't kept in r²SCAN.", "r²SCAN+rVV10": 36.5, "PBEsol": 37.4, "LDA": 42.1}, {"member": "Ga", "note": "No value, as the polar phase distorted past our own limits for counting it as that phase, or changed its variant."}, {"member": "Sc", "r²SCAN+rVV10": 38.5, "r²SCAN": 35.2, "PBEsol": 39.3, "LDA": 43.6}], "agreement": {"margin": 0.3, "all methods": {"on_each_member's_sign": {"agree": 3, "disagree": 0}, "on_each_pair's_order": {"agree": 3, "disagree": 0}}, "PBEsol against r²SCAN+rVV10": {"on_each_member's_sign": {"agree": 3, "disagree": 0}, "on_each_pair's_order": {"agree": 3, "disagree": 0}, "mean_difference": 0.867, "mean_absolute_difference_as_percent_of_the_mean_size": 2.3, "mean_absolute_difference_in_changes_between_members_as_percent_of_their_mean_size": 5.0}, "LDA against r²SCAN+rVV10": {"on_each_member's_sign": {"agree": 3, "disagree": 0}, "on_each_pair's_order": {"agree": 3, "disagree": 0}, "mean_difference": 5.4, "mean_absolute_difference_as_percent_of_the_mean_size": 14.5, "mean_absolute_difference_in_changes_between_members_as_percent_of_their_mean_size": 25.0}}}, {"quantity": "the polarisation that reverses across the cation planes, in μC/cm²", "methods_and_checks": ["DFT, from structures that the learned potential PET-MAD proposed. Each semilocal functional has its own relaxations, and any other method is a single point on those of r²SCAN+rVV10. A film is a bulk cell, strained from its own composition's stress-free polar phase. The nearest checks against measurements follow, for r²SCAN+rVV10. The polarisation by the tetragonal route, against spontaneous ones inferred from Y-doped HfO2 films: 12% off on 3 values (mark 20%). This met our marks. That polarisation, against √3 times the remanent one of (111) HfO2 films with Ce, Y or Zr: 2.1 times as large on 5 values (mark 20%); the changes are 46% off; 2 of 2 go the right way. This missed our marks. A remanent value counts only the part of a film that is polar and switches."], "members": [{"member": "Al", "note": "No value, as the polar phase distorted past our own limits for counting it as that phase, or changed its variant."}, {"member": "Y", "note": "The polar phase isn't kept in r²SCAN.", "r²SCAN+rVV10": 71.8, "PBEsol": 71.4, "LDA": 68.5}, {"member": "La", "note": "The polar phase isn't kept in r²SCAN.", "r²SCAN+rVV10": 72.1, "PBEsol": 72.0, "LDA": 68.7}, {"member": "Gd", "note": "The polar phase isn't kept in r²SCAN.", "r²SCAN+rVV10": 71.7, "PBEsol": 71.4, "LDA": 68.5}, {"member": "Ga", "note": "No value, as the polar phase distorted past our own limits for counting it as that phase, or changed its variant."}, {"member": "Sc", "r²SCAN+rVV10": 71.8, "r²SCAN": 74.5, "PBEsol": 71.3, "LDA": 68.7}], "agreement": {"margin": 0.3, "all methods": {"on_each_member's_sign": {"agree": 4, "disagree": 0}, "on_each_pair's_order": {"agree": 0, "disagree": 0, "too_close_to_tell": 6}}, "PBEsol against r²SCAN+rVV10": {"on_each_member's_sign": {"agree": 4, "disagree": 0}, "on_each_pair's_order": {"agree": 1, "disagree": 0, "too_close_to_tell": 5}, "mean_difference": -0.325, "mean_absolute_difference_as_percent_of_the_mean_size": 0.5, "mean_absolute_difference_in_changes_between_members_as_percent_of_their_mean_size": null}, "LDA against r²SCAN+rVV10": {"on_each_member's_sign": {"agree": 4, "disagree": 0}, "on_each_pair's_order": {"agree": 0, "disagree": 0, "too_close_to_tell": 6}, "mean_difference": -3.25, "mean_absolute_difference_as_percent_of_the_mean_size": 4.5, "mean_absolute_difference_in_changes_between_members_as_percent_of_their_mean_size": null}}}]}